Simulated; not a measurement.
{"series": "A molecule breaks one of a surface atom's bonds (the etchant: HCl; the proton's relay: none; the surface: Si(100)-(2×1), with one NH₂ and one H on each dimer, and every NH₂ on the same side of the row; the site: 1; the atom's end groups: (NH₂); the atom's bonds to the solid: 3; the kind of bond: one to the solid)", "what_changes": "the bond", "about": "These values are gathered from the members' own records, and the series may have further members that aren't given here. A pair of members is compared in the methods that have both. The methods disagree on it if two put it in opposite orders, each by more than any stated margin, and it's otherwise too close to tell if one is within that margin. Signs are counted likewise. A percentage is null where the mean size is within the margin. Agreement between methods doesn't show that they're right.", "quantities": [{"quantity": "the adsorption energy, in eV"}, {"quantity": "the reaction energy, in eV", "methods_and_checks": [{"for": ["to *Si (a back bond)"], "about": "Plane-wave PAW DFT on slabs in VASP 6.6.1, with no zero-point terms. A learned potential proposed the structures, r²SCAN+rVV10 converged them, and any other method is a single point on those. Where 17 saddles from the same search were set against experiments, mostly for small molecules on silicon and metals, r²SCAN+rVV10's energy from the gas was off by 0.38 eV on average (70% of their mean size), and too low in 16. Against seven measured activation energies of eliminations from silanes, halodisilanes and germanes in the gas, r²SCAN+rVV10 with zero-point terms was off by 0.18 eV on average (8%), and missed our mark on the changes between like reactions (0.28 eV off, or about 100% of their mean size). On those molecules ωB97M-V (7%) and CCSD(T) (5%) met our marks. The highest step of one atom's removal didn't predict the measured activation energies of eight whole etches of Si and SiO₂, and missed our mark. Three of those, all by halogens or their atoms, had a stage for which no path to a stable product was found, and the other five were off by 0.8 eV on average (about 80%). These checks, and any counts of repeated searches, are from calculations in our DFT code, another code. The quickest 26 of 28 steps that were searched afresh in both codes had the same sort of outcome, though in one a search found only a part of the path. Their r²SCAN+rVV10 barriers and other energies differed by a mean 0.018 eV (under 2%), and by at most 0.05 eV but for two reaction energies (0.13 and 0.28 eV), whose searches probably found different products. The other 2 weren't compared. RPBE has no dispersion term, so can put a state that dispersion binds, as it does a large adsorbed molecule, far too high. The methods' agreement is therefore also counted without it."}, {"for": ["to *SiH (a dimer bond)"], "about": "Plane-wave PAW DFT on slabs in VASP 6.6.1, with no zero-point terms. A learned potential proposed the structures, r²SCAN+rVV10 converged them, and any other method is a single point on those. Where 17 saddles from the same search were set against experiments, mostly for small molecules on silicon and metals, r²SCAN+rVV10's energy from the gas was off by 0.38 eV on average (70% of their mean size), and too low in 16. Against seven measured activation energies of eliminations from silanes, halodisilanes and germanes in the gas, r²SCAN+rVV10 with zero-point terms was off by 0.18 eV on average (8%), and missed our mark on the changes between like reactions (0.28 eV off, or about 100% of their mean size). On those molecules ωB97M-V (7%) and CCSD(T) (5%) met our marks. The highest step of one atom's removal didn't predict the measured activation energies of eight whole etches of Si and SiO₂, and missed our mark. Three of those, all by halogens or their atoms, had a stage for which no path to a stable product was found, and the other five were off by 0.8 eV on average (about 80%). These checks, and any counts of repeated searches, are from calculations in our DFT code, another code. The quickest 26 of 28 steps that were searched afresh in both codes had the same sort of outcome, though in one a search found only a part of the path. Their r²SCAN+rVV10 barriers and other energies differed by a mean 0.018 eV (under 2%), and by at most 0.05 eV but for two reaction energies (0.13 and 0.28 eV), whose searches probably found different products. The other 2 weren't compared. RPBE has no dispersion term, so can put a state that dispersion binds, as it does a large adsorbed molecule, far too high. The methods' agreement is therefore also counted without it. A value “on a cluster” is a hybrid's on the slab, corrected to the named method on a cluster that is cut from it, and so isn't independent of that hybrid's."}], "agreement": {"margin": 0.03, "all methods but RPBE and ωB97M-V on a cluster": {"on_each_pair's_order": {"agree": 1, "disagree": 0}}, "all methods": {"on_each_pair's_order": {"agree": 1, "disagree": 0}}, "HSE06-D3(BJ) against r²SCAN+rVV10": {"on_each_pair's_order": {"agree": 1, "disagree": 0}, "mean_difference": 0.06, "mean_absolute_difference_as_percent_of_the_mean_size": 7.4}, "rev-vdW-DF2 against r²SCAN+rVV10": {"on_each_pair's_order": {"agree": 1, "disagree": 0}, "mean_difference": 0.065, "mean_absolute_difference_as_percent_of_the_mean_size": 8.0}, "RPBE against r²SCAN+rVV10": {"on_each_pair's_order": {"agree": 1, "disagree": 0}, "mean_difference": 0.775, "mean_absolute_difference_as_percent_of_the_mean_size": 95.7}}}]}